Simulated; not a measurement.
{"formula": "Sr3PdSn3Ge2", "space_group": "P-62m", "property": "band gap", "method": {"name": "HSE06, without phonons or spin–orbit coupling", "program": "dft", "known_error": "In our tests HSE06 closed several narrow gaps, of up to 0.3 eV, and an optical one of 0.75 eV. A zero can also be false where the real crystal has a lower symmetry."}, "values": {"band_gap_eV": 0.0, "band_gap_with_spin_orbit_eV": null}, "structure": {"cell": {"a": 7.7, "c": 4.589}, "sites": [["Sr", "3f", 0.4107, 0, 0], ["Pd", "1a", 0, 0, 0], ["Sn", "3g", 0.7617, 0, 0.5], ["Ge", "2d", "1/3", "2/3", 0.5]], "relaxed_in": "r²SCAN", "starting_structure": "a calculated one from the Alexandria database"}, "ground_state": {"method": "r²SCAN", "program": "dft", "energy_above_hull_meV_per_atom": 62, "band_gap_eV": 0.0, "band_gap_with_spin_orbit_eV": 0.0, "magnetic_order": "none"}, "notes_on_the_results": {"notes": ["HSE06 with spin–orbit coupling wasn't run, since so plain a metal would have no gap with it either."]}, "run_times": {"this_property": ["HSE06 single point with band energies (9 atoms, 96 k-points, bands at 5 k-points): 54 s on 16 vCPUs (AMD EPYC)."]}}